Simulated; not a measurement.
{"formula": "ErZnAl", "space_group": "P6_3/mmc", "property": "surface energy and work function", "of": {"face": "(0 0 0 1)", "terminations": ["ZnAl, with Er at 1.77 Å beneath it as cut", "Er, with ZnAl at 1.78 Å beneath it as cut"]}, "method": {"name": "r²SCAN on a slab", "program": "our DFT code", "known_error": "In our r²SCAN tests, work functions were 0.2 eV too low on average and up to 0.7 (37 faces of 16 crystals), and five elements' mean surface energies within 21% of measurement; compounds' are untested."}, "notes": ["The surface stress is rough: in our test on one face of a metal, it went from 0.8 to 1.9 N/m with the mesh and the thickness.", "The cut breaks 17.8 Er–Al (3.10 Å), 17.8 Er–Zn (3.10 Å) and 5.9 Er–Er (3.55 Å) bonds per nm², for the two new faces together.", "The slab's two sides differ, so its energy and stress are their means, and any pair of numbers is in the order of the terminations.", "The slab is bare and stoichiometric. A learned potential (PET-OMat) chose its cut and starting positions, from which r²SCAN relaxed it, with its middle held. A reconstruction may have been missed, and no other thickness was tried.", "The remaining notes are on the crystal's structure and ground state.", "A real form can lie above another if it is made at high pressure or temperature. DFT can also misrank two forms, as r²SCAN puts rutile above anatase, and hcp Co above bcc.", "Er is calculated as trivalent, with its 4f electrons held in the core, so their moment and levels are left out. Its PAW file is pslibrary's, regenerated with an added f projector that was set by agreement with VASP."], "caution": "The crystal's structure or ground state is in some doubt; see the notes after the results.", "values": {"mean_surface_energy_J_per_m2": 1.39, "work_function_eV": [4.32, 2.74], "mean_tensile_surface_stress_averaged_over_directions_N_per_m": 0.5, "outer_atoms_move_out_from_slab_middle_A": [{"Zn": -0.34, "Al": -0.2}, {"Er": -0.04}]}, "structure": {"cell": {"a": 4.412, "c": 7.1}, "sites": [["Er", "2a", 0, 0, 0], ["Zn", "2c", "1/3", "2/3", 0.25], ["Al", "2d", "1/3", "2/3", 0.75]], "relaxed_in": "r²SCAN", "starting_structure": "a calculated one from the Materials Project", "slab": {"atoms": 12, "thickness_A": 14.2, "surface_cell": {"a": 4.41, "b": 4.41, "gamma": 120.0}}}, "ground_state": {"method": "r²SCAN", "program": "our DFT code", "energy_above_hull_meV_per_atom": 27, "magnetic_order_without_4f_moments": "none"}, "notes_on_the_results": {"notes": ["The remaining notes are on the crystal's structure and ground state.", "The crystal lies 27 meV per atom above another structure of this formula, one built by analogy with a form of ErZnGa, in space group P6_3mc."]}, "run_times": {"this_property": ["The learned potential PET-OMat, first guess at the structure, which DFT may not use (6 atoms): 9 s on 4 vCPUs (AMD EPYC).", "The learned potential PET-OMat, screening and relaxations of candidate slabs, 3 runs (at most 112 atoms): from 51 s (1 face) to 5.0 min (13 faces) on 16 vCPUs (AMD EPYC), summing to 6.8 min.", "Our DFT code, r²SCAN relaxation in a fixed cell, 4 runs (cell with vacuum): from 9 s (12 atoms, 81 k-points, 4 steps) to 45 s (48 atoms, 30 k-points, 5 steps) on 16 vCPUs (AMD EPYC), summing to 1.9 min.", "Our DFT code, r²SCAN single point, 4 runs: from 24 s (24 atoms, 104 k-points, cell with vacuum) to 55 s (48 atoms, 56 k-points, cell with vacuum) on 16 vCPUs, summing to 2.4 min.", "Our DFT code, r²SCAN single point, 4 runs: from 23 s (6 atoms, 1,690 k-points) to 2.4 min (6 atoms, 1,950 k-points) on 4 vCPUs (Intel Xeon), summing to 5.0 min.", "Together these used 3.3 vCPU-hours.", "These runs were for 4 cuts of its faces together."]}}